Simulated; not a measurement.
{"molecule": "Fe(CO)5", "what": "The cross section and rate for the ionisation of pentacarbonyliron by electrons, with its polarisability, in the gas", "formula": "C5FeO5", "ligands": {"CO": "carbonyl"}, "about": "Each species is calculated as one molecule in vacuum, in its lowest form found. Molecules are chosen to fill series, and some have never been made.", "series": ["The ions of M(CO)5, in the gas", "The ions of Fe(CO)4L (L neutral), in the gas", "The ions of Fe(CO)ₙ, in the gas"], "method": {"structure": "The lowest form found of the neutral, a singlet, from starts that the learned potential OrbMol-v2 proposed. It was relaxed in ωB97X-D3(BJ), in PySCF.", "cross_section": "The binary-encounter-Bethe (BEB) model of Kim and Rudd (Phys. Rev. A 50, 3954), a formula with no fitted constant, on the binding and kinetic energies of Hartree–Fock orbitals from PySCF 2.15.1. Those are in def2-TZVP. The level with the largest share (99%) of the orbital that ωB97X-D3(BJ)'s ion lacks is moved to ωB97M-V's vertical ionisation energy, as is any that lies above that, and the others keep Hartree–Fock's energies, which are often too deep. The rates depend strongly on those levels, so they're rougher than the peak. It's the total over all the ions that a collision gives, but leaves out excitation followed by autoionisation. Orbitals of like energies are listed together. Atoms beyond Ne have that basis uncontracted, and SBKJC core potentials, after Huo and Kim (Chem. Phys. Lett. 319, 576). Ionisation from those cores is left out.", "on_G₀W₀'s_levels": "The same sum, on ωB97X-D3(BJ)'s orbitals in that basis, with their binding energies from PySCF's G₀W₀ (density-fitted, by analytic continuation), and with no level moved. Each estimates a band of the photoelectron spectrum, without spin–orbit coupling, though beyond about 20 eV a real band often breaks up into satellites. Levels that DFT puts deeper than 40 eV only keep DFT's energies, and are marked so. A level's make-up is Löwdin's, in the free atoms' orbitals.", "dipole_and_polarisability": "ωB97M-V without its VV10 term, in PySCF, with all electrons in x2c-TZVPPall and diffuse functions. The polarisability is the electronic part alone, from the dipole in small static fields."}, "checks_against_measurements": ["On 1 measured peak cross section of a transition metal's compound, BEB on Hartree–Fock's levels is off by 0.30 Å² (2.0%), but that is too few to judge. BEB on G₀W₀'s levels is off by 9.7%.", "The rates, and the cross sections away from the peak, aren't checked.", "On 23 measured first photoelectron bands of transition metals' compounds (mostly closed shells), G₀W₀ is off by a mean of 0.25 eV (2.6%) and at most 0.7 eV, which passes the limit of 5% that was set beforehand. Their deeper levels aren't checked.", "On 16 measured polarisabilities (of hydrides, halides, three metallocenes and OsO4), ωB97M-V is off by a mean of 0.31 Å³ (3.6%), which passes the limit of 6% that was set beforehand, as do its trends. It had no case like this one, so this counts as unchecked."], "doubts": ["Some of these results are doubtful; see the notes after them."], "vertical_ionisation_energy_eV": {"ωB97M-V": 8.21, "PBE0-D3(BJ)": 8.44, "r²SCAN-D4": 8.72, "B2GP-PLYP-D3(BJ)": 9.9, "CCSD(T)": 8.61}, "Hartree–Fock_orbitals_[binding_eV,kinetic_eV,electrons]": [[9.5, 108.9, 4, "moved to the ionisation energy"], [13.1, 153.0, 4], [16.5, 55.9, 2], [16.6, 62.1, 2], [17.1, 61.4, 4], [17.4, 55.0, 6], [17.8, 56.3, 4], [18.4, 51.0, 6], [18.5, 55.3, 4], [20.0, 57.6, 2], [22.0, 70.7, 6], [22.5, 70.0, 2], [23.6, 52.9, 2], [41.4, 77.8, 10], [74.5, 103.9, 6], [115.0, 56.5, 2], [309.9, 436.2, 10], [562.3, 794.4, 10]], "BEB_cross_section_Å²": {"10 eV": 0.306, "12 eV": 0.647, "15 eV": 1.17, "20 eV": 2.77, "30 eV": 7.47, "50 eV": 12.5, "70 eV": 14.6, "100 eV": 15.4, "200 eV": 13.8, "500 eV": 8.98, "1000 eV": 5.69}, "its_peak": {"eV": 105, "Å²": 15.4}, "BEB_rate_coefficient_for_Maxwellian_electrons_m³_per_s": {"kT = 2 eV": {"value": 3.4e-16, "with_the_methods'_highest_and_lowest_ionisation_energies": [1.3e-16, 3.4e-16]}, "kT = 3 eV": {"value": 2.1e-15, "with_the_methods'_highest_and_lowest_ionisation_energies": [1.1e-15, 2.1e-15]}, "kT = 5 eV": {"value": 1.3e-14, "with_the_methods'_highest_and_lowest_ionisation_energies": [9.3e-15, 1.3e-14]}, "kT = 10 eV": {"value": 7.5e-14, "with_the_methods'_highest_and_lowest_ionisation_energies": [6.6e-14, 7.5e-14]}}, "on_G₀W₀'s_levels": {"G₀W₀_levels_[binding_eV,kinetic_eV,electrons,make-up]": [[8.3, 115.8, 4, "53% Fe 3d"], [9.7, 144.0, 4, "75% Fe 3d, 20% O 2p"], [14.7, 57.3, 2, "44% O 2p, 29% C 2s"], [14.9, 67.1, 4, "35% O 2p, 25% C 2s"], [15.0, 78.2, 2, "34% Fe 3d, 26% C 2s"], [15.9, 56.6, 10, "67% O 2p, 28% C 2p"], [16.6, 52.9, 10, "56% O 2p, 35% C 2p"], [17.4, 63.0, 2, "56% O 2p"], [19.0, 71.4, 6, "52% O 2p"], [19.5, 69.1, 2, "51% O 2p, 21% C 2s"], [20.2, 49.5, 2, "33% C 2s, 24% C 2p"], [35.1, 78.9, 10, "57% O 2s"], [64.2, 103.5, 6, "98% Fe 3p", "DFT's"], [99.5, 56.2, 2, "94% Fe 3s", "DFT's"], [283.5, 435.4, 10, "99% C 1s", "DFT's"], [525.6, 793.7, 10, "100% O 1s", "DFT's"]], "BEB_cross_section_Å²": {"10 eV": 0.289, "12 eV": 0.795, "15 eV": 1.5, "20 eV": 4.3, "30 eV": 9.95, "50 eV": 15.6, "70 eV": 17.6, "100 eV": 18.3, "200 eV": 16.2, "500 eV": 10.4, "1000 eV": 6.57}, "its_peak": {"eV": 99, "Å²": 18.3}, "BEB_rate_coefficient_for_Maxwellian_electrons_m³_per_s": {"kT = 2 eV": 4e-16, "kT = 3 eV": 2.7e-15, "kT = 5 eV": 1.7e-14, "kT = 10 eV": 1e-13}, "agreement": "Its first level, at 8.31 eV, is 1% above ωB97M-V's vertical ionisation energy. Its peak is 19% above that on Hartree–Fock's levels, and its rate at kT = 3 eV is 32% above theirs."}, "in_ωB97M-V": {"dipole_moment_D": 0.0, "mean_polarisability_Å³": 15.2}, "atoms_in_ωB97X-D3(BJ)_Å": "Fe 0.000 0.000 0.000; C -1.280 -1.212 -0.431; O -2.081 -1.970 -0.700; C 0.814 -0.296 -1.584; O 1.328 -0.483 -2.582; C 1.280 1.212 0.431; O 2.080 1.970 0.701; C -1.262 1.283 0.142; O -2.057 2.093 0.231; C 0.448 -0.987 1.443; O 0.730 -1.609 2.354", "notes_on_the_results": {"doubts": ["ωB97M-V is 0.41 eV from CCSD(T) for the vertical ionisation energy, so the main value is unsure.", "The double hybrid lies 1.18 eV outside the other functionals' range for the vertical ionisation energy. Either side may be wrong, as where one determinant describes a species badly."]}, "run_times": ["ωB97X-D3(BJ) relaxations of a neutral species, with its vibrations, and its single points in four functionals and with spin–orbit coupling, and its ions at that structure, its Hartree–Fock orbitals and its dipole in small fields, in PySCF (11 atoms): 2,435 s on 8 vCPUs (Intel Xeon).", "ωB97X-D3(BJ) single points of a neutral and its cation, with the neutral's Hartree–Fock orbitals and G0W0 levels, in PySCF (11 atoms): 225 s on 8 vCPUs (AMD EPYC)."]}